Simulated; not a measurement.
{"formula": "(H3O)Cl·H2O", "space_group": "P2_1/c", "property": "effective masses", "method": {"name": "r²SCAN+rVV10 without spin–orbit coupling or phonons, as the bare bands' conductivity masses, averaged over each edge's carriers at 300 K", "program": "The DFT code and BoltzTraP2 26.3.1"}, "notes": ["A carrier's mass is the harmonic mean over directions.", "The distance to the next band is the least at one k-point, among the states within 0.1 eV of the edge.", "The remaining notes are on the crystal's structure and ground state.", "In a crystal of molecules, the gap in r²SCAN+rVV10 was typically 35 to 45% narrower than by G₀W₀ in our tests."], "caution": "Some of these results are doubtful; see the notes after them.", "values": {"electron_mass_mₑ": 0.44, "electron_masses_by_direction_mₑ": {"at 19° from the normal to the ab plane": 0.43, "along b": 0.44, "at 19° from a": 0.46}, "electron_density_of_states_mass_mₑ": 0.44, "effective_density_of_conduction_states_at_300_K_per_cm3": 7.3e+18, "conduction_bottom_at": "Γ", "distance_to_the_next_conduction_band_eV": 1.15, "hole_mass_mₑ": 3.3, "hole_masses_by_direction_mₑ": {"at 4° from a": 1.2, "at 4° from the normal to the ab plane": 13, "along b": 30}, "hole_density_of_states_mass_mₑ": 5.8, "effective_density_of_valence_states_at_300_K_per_cm3": 3.5e+20, "valence_top_at": "Γ", "distance_to_the_next_valence_band_eV": 0.0}, "structure": {"cell": {"a": 3.848, "b": 11.877, "c": 6.743, "beta": 100.82}, "sites": [["O", "4e", 0.079, 0.1243, 0.0238], ["O", "4e", 0.1734, 0.5552, 0.1971], ["H", "4e", 0.0483, 0.5955, 0.3522], ["H", "4e", 0.1028, 0.6468, 0.5961], ["H", "4e", 0.23, 0.1915, 0.0675], ["H", "4e", 0.2577, 0.6017, 0.0959], ["H", "4e", 0.2775, 0.0198, 0.6942], ["Cl", "4e", 0.4584, 0.6744, 0.8473]], "relaxed_in": "r²SCAN+rVV10", "starting_structure": "a measured one from the Crystallography Open Database"}, "ground_state": {"method": "r²SCAN+rVV10", "program": "dft", "energy_above_hull_meV_per_atom": 2, "magnetic_order": "none"}, "notes_on_the_results": {"on_the_method": {"known_error": "We have no test on crystals of molecules or on bands as narrow as its holes', whose masses depend strongly on the functional, and whose real carriers often hop as small polarons."}}, "run_times": {"this_property": ["r²SCAN+rVV10 single point with band energies, 5 runs (32 atoms, 30 k-points): from 8 s (bands at 64 k-points) to 18 s (bands at 320 k-points) on 16 vCPUs (AMD EPYC), summing to 61 s.", "BoltzTraP2, band interpolation and Boltzmann transport (32 atoms, 9 bands, 463 irreducible k-points): 7 s on 4 vCPUs (AMD EPYC).", "Together these used 17 vCPU-minutes."]}}